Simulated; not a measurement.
{"formula": "SiO2", "space_group": "P6_222", "property": "surface energy and band edges", "of": {"face": "(1 0 -1 1)", "termination": "O, with Si at 0.72 Å beneath it as cut"}, "method": {"name": "r²SCAN on a slab, with HSE06 for the band edges that are marked so", "program": "dft", "known_error": "In our tests on ten faces, ionisation energies were on average 0.4 eV off in HSE06 and 0.8 in r²SCAN, and up to 1.1 and 1.7 too low (MgO), and seven faces' affinities 0.3 and 0.4 eV off on average, and up to 0.9 and 1.2; the surface energy is untested."}, "notes": ["The band edges are the crystal's own, and leave out the face's states in the gap.", "The cut breaks 5.6 Si–O (1.61 Å) bonds per nm², for the two new faces together.", "The slab is bare and stoichiometric. A learned potential (PET-OMat) chose its cut and starting positions, from which r²SCAN relaxed it, with its middle held. A reconstruction may have been missed.", "The remaining notes are on the crystal's structure and ground state.", "A real form can lie above another if it is made at high pressure or temperature. DFT can also misrank two forms, as r²SCAN puts rutile above anatase, and hcp Co above bcc.", "The gap in r²SCAN is typically 20 to 30% too narrow, by our tests."], "caution": "Some of these results are doubtful; see the notes after them.", "structure": {"cell": {"a": 5.06, "c": 5.54}, "sites": [["Si", "3c", 0.5, 0, 0], ["O", "6j", 0.2083, 0.4166, 0.5]], "relaxed_in": "r²SCAN", "starting_structure": "a measured one from the Crystallography Open Database", "slab": {"atoms": 45, "thickness_A": 17.2, "surface_cell": {"a": 5.06, "b": 7.5, "gamma": 70.3}}}, "values": {"surface_energy_J_per_m2": 1.18, "ionisation_energy_eV": 8.13, "electron_affinity_eV": 1.84, "ionisation_energy_hse06_eV": 9.0, "electron_affinity_hse06_eV": 1.51, "gap_at_face_eV": 5.81, "empty_surface_states_below_conduction_bottom_eV": 0.48, "tensile_surface_stress_averaged_over_directions_N_per_m": 2.2, "outer_atoms_move_out_from_slab_middle_A": {"O": -0.37}}, "measured": ["Measured on SiO2 (phase not stated): electron affinity 0.9 eV.", "Measured on SiO2 (amorphous): electron affinity 0.9 eV (300 K, approximate).", "Measured on SiO2 (amorphous): ionisation energy 9.4 eV.", "Measured on SiO2 (quartz, P3121): surface energy 0.41 J/m² ((10-11) face).", "Measured on SiO2 (quartz, P3121): surface energy 0.5 J/m² ((10-11) face, 77 K).", "Measured on SiO2 (quartz, P3121): surface energy 0.5 J/m² (single crystal, (10-11) face)."], "ground_state": {"method": "r²SCAN", "program": "dft", "energy_above_hull_meV_per_atom": 10, "magnetic_order": "none"}, "notes_on_the_results": {"notes": ["Relaxing forms new Si–O bonds of 1.69 Å in place of severed ones.", "It moves O atoms by up to 2.2 Å, so the values are of a face that has rearranged, and may no longer end as it was cut.", "The gap is wider than any in our tests, so the band edges may be off by more than in those.", "The remaining notes are on the crystal's structure and ground state.", "The crystal lies 10 meV per atom above another structure of this formula, a measured one (COD 9005017) in space group P3_221."]}, "run_times": {"this_property": ["The learned potential PET-OMat, first guess at the structure, which DFT may not use (9 atoms): 10 s on 4 vCPUs (AMD EPYC).", "The learned potential PET-OMat, screening and relaxations of candidate slabs, 3 runs (at most 128 atoms): from 4.2 min (1 face) to 14 min (12 faces) on 16 vCPUs (AMD EPYC), summing to 25 min.", "r²SCAN relaxation in a fixed cell (90 atoms, 4 k-points, cell with vacuum, 7 steps): 4 s on one H100 GPU.", "r²SCAN relaxation in a fixed cell, 5 runs (cell with vacuum): from 29 s (45 atoms, 16 k-points, 6 steps) to 63 s (126 atoms, 4 k-points, 6 steps) on 16 vCPUs (AMD EPYC), summing to 3.9 min.", "r²SCAN single point, 6 runs (cell with vacuum): from 17 s (45 atoms, 16 k-points) to 40 s (126 atoms, 6 k-points) on 16 vCPUs, summing to 2.5 min.", "r²SCAN single point, 6 runs: from 10 s (18 atoms, 60 k-points) to 38 s (54 atoms, 4 k-points, cell with vacuum) on 4 vCPUs (AMD EPYC), summing to 2.1 min.", "r²SCAN single point with band energies, 3 runs (cell with vacuum): from 49 s (45 atoms, 16 k-points, bands at 26 k-points) to 91 s (126 atoms, 6 k-points, bands at 14 k-points) on 16 vCPUs (AMD EPYC), summing to 3.5 min.", "r²SCAN single point with band energies (9 atoms, 4×4×4 k-mesh, bands at 1 k-point): 7 s on 4 vCPUs (AMD EPYC).", "HSE06 single point with band energies (9 atoms, 4×4×4 k-mesh, bands at 1 k-point): 12 s on 16 vCPUs (AMD EPYC).", "HSE06 single point, 3 runs (cell with vacuum): from 2.7 min (27 atoms, 9 k-points) to 49 min (90 atoms, 4 k-points) on 16 vCPUs (AMD EPYC), summing to 61 min.", "Together these used 26 vCPU-hours and 4 s of an H100.", "These runs were for 3 cuts of its faces together."]}}